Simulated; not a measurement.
{"formula": "Y2P4O13", "space_group": "C222_1", "property": "electric field gradients and quadrupole couplings", "method": {"name": "r²SCAN", "program": "dft", "known_error": "In our tests on 74 crystals, 83 quadrupole couplings of various elements lay typically 10% from the measured ones, and within 25% four times in five, though small ones can be far off."}, "notes": ["The gradients are for atoms at rest. Vzz is the tensor's principal value of largest size. A coupling is the size of eQVzz/h, for the isotope's tabulated quadrupole moment Q (Stone, IAEA, INDC(NDS)-0833, 2021). A site's number counts its element's sites in the structure's order.", "The remaining notes are on the crystal's structure and ground state.", "The gap in r²SCAN is typically 20 to 30% too narrow, by our tests."], "caution": "Some of these results are doubtful; see the notes after them.", "structure": {"cell": {"a": 7.041, "b": 17.35, "c": 8.588}, "sites": [["Y", "8c", 0.2502, 0.1465, 0.1467], ["P", "8c", 0.2138, 0.4359, 0.2737], ["P", "8c", 0.2407, 0.1594, 0.5008], ["O", "4b", 0, 0.4109, 0.25], ["O", "8c", 0.0789, 0.3518, 0.9032], ["O", "8c", 0.0787, 0.1574, 0.3828], ["O", "8c", 0.2044, 0.0837, 0.6062], ["O", "8c", 0.2092, 0.1162, 0.8962], ["O", "8c", 0.2336, 0.4797, 0.7017], ["O", "8c", 0.244, 0.2278, 0.6067]], "relaxed_in": "r²SCAN", "starting_structure": "a calculated one from the Materials Project"}, "values": {"sites": {"Y": {"Vzz_1e21_V_per_m2": -4.51, "asymmetry": 0.79}, "P1": {"Vzz_1e21_V_per_m2": -6.3, "asymmetry": 0.89}, "P2": {"Vzz_1e21_V_per_m2": 5.08, "asymmetry": 0.56}, "O1": {"Vzz_1e21_V_per_m2": 14.2, "asymmetry": 0.22, "Vzz_axis": "at 16° to its shortest bond (to P)", "isotope": "17O", "quadrupole_coupling_size_MHz": 8.8, "highest_NQR_line_MHz": 2.61}, "O2": {"Vzz_1e21_V_per_m2": 8.87, "asymmetry": 0.31, "Vzz_axis": "towards a neighbouring P", "isotope": "17O", "quadrupole_coupling_size_MHz": 5.49, "highest_NQR_line_MHz": 1.62}, "O3": {"Vzz_1e21_V_per_m2": 8.17, "asymmetry": 0.18, "Vzz_axis": "towards a neighbouring P", "isotope": "17O", "quadrupole_coupling_size_MHz": 5.06, "highest_NQR_line_MHz": 1.51}, "O4": {"Vzz_1e21_V_per_m2": 13.4, "asymmetry": 0.44, "Vzz_axis": "at 27° to its shortest bond (to P)", "isotope": "17O", "quadrupole_coupling_size_MHz": 8.32, "highest_NQR_line_MHz": 2.41}, "O5": {"Vzz_1e21_V_per_m2": 8.77, "asymmetry": 0.22, "Vzz_axis": "towards a neighbouring P", "isotope": "17O", "quadrupole_coupling_size_MHz": 5.43, "highest_NQR_line_MHz": 1.61}, "O6": {"Vzz_1e21_V_per_m2": 8.84, "asymmetry": 0.24, "Vzz_axis": "towards a neighbouring P", "isotope": "17O", "quadrupole_coupling_size_MHz": 5.47, "highest_NQR_line_MHz": 1.62}, "O7": {"Vzz_1e21_V_per_m2": 8.62, "asymmetry": 0.12, "Vzz_axis": "towards a neighbouring P", "isotope": "17O", "quadrupole_coupling_size_MHz": 5.34, "highest_NQR_line_MHz": 1.6}}}, "ground_state": {"method": "r²SCAN", "program": "dft", "energy_above_hull_meV_per_atom": 7, "magnetic_order": "none"}, "notes_on_the_results": {"notes": ["By Löwdin's projections, O1's p orbital along the axis of Vzz holds 1.49 electrons, and the two across it 1.83 each on average; O2's p orbital along the axis of Vzz holds 1.55 electrons, and the two across it 1.77 each on average; O4's p orbital along the axis of Vzz holds 1.47 electrons, and the two across it 1.80 each on average. These counts move charge from anions to cations, so they compare only between sites with like neighbours, and to about 0.03 electron. In our tests such counts followed large changes of a gradient, but not always those of about 10%.", "Where the asymmetry is near 1, Vzz's sign and axis say little.", "The remaining notes are on the crystal's structure and ground state.", "Learned potentials relaxed some other structures of this formula and put them higher, and DFT didn't calculate them, so one may still be lower."]}, "run_times": {"this_property": ["r²SCAN single point with electric field gradients (38 atoms, 96 k-points): 16 s on 16 vCPUs (AMD EPYC).", "r²SCAN single point (38 atoms, 96 k-points): 25 s on 16 vCPUs (AMD EPYC).", "Together these used 11 vCPU-minutes."]}}